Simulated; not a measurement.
{"material": "amorphous Ta₉₃Si₇ oxide", "family": "amorphous high-κ oxides", "design": {"base": "Ta", "second": "Si", "second_percent": 7, "third": null, "third_percent": 0, "fourth": null, "fourth_percent": 0, "nitrogen": 0}, "nominal_atomic_percent": {"O": 71.14, "Si": 2.02, "Ta": 26.84}, "method": "The learned potential PET-MAD-S 1.6 cooled 6 melts of about 97 atoms (starting temperature 4400 to 4500 K) at 96 to 98 K/ps, with its pressure corrected to DFT's, to 45% of their starting temperature, and then to 300 K in a few ps. r²SCAN+rVV10 then relaxed each glass's atoms and volume at 0 K. Springs kept the hot anions from pairing. So fast a quench leaves more disorder than a real glass has, and the composition may really crystallise or unmix. VASP then calculated the cells in r²SCAN+rVV10 at one k-point, without spin. A cell counts as relaxed if no force is over 0.15 eV/Å. A learned potential proposes how the ions follow a strain or a field, and directions in which it slides are pinned. That can leave one cell's modulus a fifth too high. The moduli are Voigt's averages, an upper bound. Neighbours are counted within 1.32 times the cation's usual distance to its three nearest anions, and their means are over the cations. The mean bond length averages each kind of bond's median. The formation energy is from the elements' crystals and molecules, whose runs had their own cutoff and k-meshes, with no correction. The electrons' responses are plain r²SCAN's. The spectrum is of independent electrons on a finer mesh, with the empty bands raised by HSE06's shift. Tauc's line is fitted where α is 30,000 to 200,000 per cm, and no gap is given where it ends well below the cells' lowest transitions. The index is at 633 nm, from ε∞ in a finite field, with that spectrum's dispersion.", "check_against_measurements": {"summary": "Against measurements on dense films and bulk glasses of oxides and oxynitrides, this method's mean error, and its root-mean-square error in a change, were: density 1% low and 5% (45 cases); Young's modulus 18% low and 21% (29 cases); index 1% high and 3% (34 cases); dielectric constant κ 3% low and 37% (76 cases); Tauc gap 13% low and 23% (31 cases, and 1 with no value). Over amorphous materials of all sorts, they were 1% high and 2% for 50 bond lengths, and 1% high and 13% for 53 coordination numbers. No formation energy or thermal conductivity was compared.", "properties": {"density": {"bar": "met", "least_change_taken_as_resolved": "12%"}, "Young's modulus": {"bar": "missed, with an error in a change of 21% (23% among films), against a bar of 11% and 64% for predicting no change", "least_change_taken_as_resolved": "26%"}, "refractive index": {"bar": "missed, with an error in a change of 4.1% among films, against a bar of 3.5% and 19% for predicting no change", "least_change_taken_as_resolved": "7%"}, "dielectric constant κ": {"bar": "missed, with an error in a change of 37% (45% among films), against a bar of 15% and 90% for predicting no change", "least_change_taken_as_resolved": "57%"}, "Tauc gap": {"bar": "missed, with an error in a change of 23%, against a bar of 9% and 39% for predicting no change", "least_change_taken_as_resolved": "26%"}, "mean bond length": {"bar": "missed, with an error in a change of 2.7% among films, against a bar of 2% and 22% for predicting no change", "least_change_taken_as_resolved": "4%"}, "mean coordination number": {"bar": "missed, with an error in a change of 13% (15% among films), against a bar of 10% and 69% for predicting no change", "least_change_taken_as_resolved": "17%"}}}, "density_g_per_cm3": {"mean": 7.032, "standard_error": 0.058, "cells": 6}, "youngs_modulus_gpa": {"mean": 85.35, "standard_error": 2.339, "cells": 6}, "refractive_index": {"mean": 2.053, "standard_error": 0.006, "cells": 4}, "static_dielectric_constant": {"mean": 16.46, "standard_error": 0.641, "cells": 4}, "tauc_gap_ev": {"mean": 4.722, "standard_error": 0.06, "cells": 4}, "mean_coordination": {"mean": 5.381, "standard_error": 0.03, "cells": 6}, "mean_bond_length_angstrom": {"mean": 1.928, "standard_error": 0.002, "cells": 6}, "formation_energy_ev_per_atom": {"mean": -3.011, "standard_error": 0.006, "cells": 6}, "reuss_lower_bound_on_youngs_modulus_gpa": 75.143, "neighbours": {"O": {"Si": {"number": 0.116, "median_distance_angstrom": 1.62}, "Ta": {"number": 2.068, "median_distance_angstrom": 1.945}}, "Si": {"O": {"number": 4.0, "median_distance_angstrom": 1.62}}, "Ta": {"O": {"number": 5.487, "median_distance_angstrom": 1.945}}}, "spectrum": {"note": "Near and below the gap it includes the defect states that so fast a quench leaves.", "photon_energy_ev": [3.7, 4.2, 4.7, 5.2, 5.7, 6.2, 6.7, 7.2, 7.7], "epsilon_2": [0.0, 0.0, 0.027, 0.637, 2.618, 4.551, 5.308, 5.187, 4.777]}, "notes_on_the_results": {"remarks": ["HSE06's highest filled and lowest empty levels at Γ, which may be a defect's, lie 4.61, 4.88, 4.74, 4.79 eV apart in the cells. It puts the six levels on each side of the gap 1.06 eV further apart, on average, than r²SCAN does.", "Tauc's line is fitted to the cells' mean r²SCAN spectrum of independent electrons, raised by that much, where α is 30,000 to 200,000 cm⁻¹. α first reaches 10,000 cm⁻¹ at 4.85 eV and 100,000 cm⁻¹ at 5.35 eV.", "The cells' own indices are 2.041, 2.071, 2.050, 2.052, and those cells' mean density is 7.094 g/cm³."]}, "run_times": ["melt and quench on the learned potential PET-MAD-S 1.6 (with VASP's single points, to correct its pressure), 6 runs (97 atoms): 3,258 to 5,723 s each on 4 vCPUs (AMD EPYC, Intel Xeon).", "r²SCAN+rVV10 relaxation in VASP, 6 runs (97 atoms): 533 to 844 s each on 16 vCPUs (AMD EPYC).", "r²SCAN response to a field in VASP, 4 runs (97 atoms): 1,074 to 2,638 s each on 16 vCPUs (AMD EPYC, Intel Xeon).", "r²SCAN+rVV10 force constants in VASP, 4 runs (97 atoms): 591 to 1,080 s each on 16 vCPUs (AMD EPYC).", "r²SCAN+rVV10 elastic constants in VASP, 6 runs (97 atoms): 896 to 3,107 s each on 16 vCPUs (AMD EPYC, Intel Xeon).", "HSE06 levels in VASP, 4 runs (97 atoms): 245 to 403 s each on 16 vCPUs (AMD EPYC).", "r²SCAN optical spectrum in VASP, 4 runs (97 atoms): 467 to 883 s each on 16 vCPUs (AMD EPYC, Intel Xeon)."]}